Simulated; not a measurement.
{"formula": "ScPtSi2", "space_group": "Cmcm", "property": "Bader charges", "method": {"name": "r²SCAN, with Bader's analysis of the density", "program": "our DFT code", "known_error": "In our tests on over 100 crystals, our DFT code's and VASP's mean charges of an element differed by 0.01 e in the median, and by about 0.3 e at most, in perchlorates, where our DFT code's match a calculation with all the electrons."}, "notes": ["Sites are numbered by element in the order of the structure's list, and are given only where an element's atoms differ by 0.05 e or more.", "A Bader charge is not an oxidation state: in a salt it's usually smaller, and in an alloy it also counts how the atoms share the space.", "Our own script averages the atoms' charges, and gives any maximum of the density on a bond between two like atoms of a non-metal or metalloid to those atoms.", "Electrons between the atoms, as in an electride, count as an atom's unless the density has a maximum there.", "The values leave out spin–orbit coupling."], "values": {"mean_charges_e": {"Sc": 1.61, "Pt": -2.35, "Si": 0.37}, "charges_of_unlike_sites_e": {"Si1": -0.51, "Si2": 1.24}, "mean_basin_volumes_Å3": {"Sc": 11.4, "Pt": 26.0, "Si": 14.5}}, "structure": {"cell": {"a": 3.827, "b": 17.853, "c": 3.883}, "sites": [["Sc", "4c", 0, 0.0887, 0.25], ["Pt", "4c", 0, 0.3324, 0.25], ["Si", "4c", 0, 0.4635, 0.25], ["Si", "4c", 0, 0.7494, 0.25]], "relaxed_in": "r²SCAN", "starting_structure": "a calculated one from the Alexandria database"}, "ground_state": {"method": "r²SCAN", "program": "our DFT code", "energy_above_hull_meV_per_atom": 50, "magnetic_order": "none"}, "run_times": {"this_property": ["Our DFT code, r²SCAN single point with Bader charges (8 atoms, 720 k-points): 26 s on 4 vCPUs (AMD EPYC)."]}}